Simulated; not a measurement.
{"series": "TaCl3* → TaCl2* + Cl*, on the clean faces of conductors", "what_changes": "the face", "about": "These values are gathered from the members' own records, and the series may have further members that aren't given here. A pair of members is compared in the methods that have both. The methods disagree on it if two put it in opposite orders, each by more than any stated margin, and it's otherwise too close to tell if one is within that margin. Signs are counted likewise. A percentage is null where the mean size is within the margin. Agreement between methods doesn't show that they're right.", "quantities": [{"quantity": "the reaction's energy, in eV", "methods_and_checks": ["Plane-wave PAW DFT. rev-vdW-DF2 made the structures and vibrations, from starts that learned potentials proposed, and r²SCAN+rVV10, optB88-vdW and RPBE are single points on those structures. optB88-vdW is close kin to rev-vdW-DF2, so their agreement shows little, and RPBE has no dispersion, so it binds large fragments too weakly. A star marks what is adsorbed. Each fragment is alone in its cell on a clean face, where a film that grows is crowded and rough. Energies are electronic, with no zero-point energy unless they say so. Against 9 binding energies of H, O and small molecules on Ru, Rh and Ir, derived from measurements, the mean absolute error was 0.33 eV (29% of the mean size) in rev-vdW-DF2, 0.49 (43%) in r²SCAN+rVV10, 0.33 (29%) in optB88-vdW and 0.29 (25%) in RPBE. In rev-vdW-DF2, all of them were too strong. RPBE's error is mostly that of NH₃ and two alkanes, which it binds too weakly or not at all. In rev-vdW-DF2, 7 differences between them of over 0.2 eV (0.61 on average) were 25% off, and 100% had the right sign. So rev-vdW-DF2 missed our pass mark (0.2 eV and 25%, with differences under 50% off and 85% right in sign). Trends between faces are barely tested. No measured case had a halogen, a precursor or a large ligand, or was on Mo or a compound. In all 26 whole reactions that were checked against tabulated enthalpies (of metal halides, carbonyls and RuO₄), all four methods put the way from the gaseous precursor to the film too far uphill, by a mean 1.6 to 1.9 eV a molecule (47% to 57% of the mean size). Their spread doesn't show this error, and how it's shared among the steps is unknown."], "members": [{"member": "Al₃Ta(110)", "rev-vdW-DF2": 0.03, "r²SCAN+rVV10": 0.09, "optB88-vdW": 0.01, "RPBE": -0.15}, {"member": "TaSi₂(10-12)", "note": "TaCl3* moves distant atoms of the slab by up to 0.94 Å, so its energy may include a change of the face itself.", "rev-vdW-DF2": -0.04, "r²SCAN+rVV10": 0.01, "optB88-vdW": 0.02, "RPBE": -0.12}, {"member": "ε-TaN(10-11)", "rev-vdW-DF2": -0.51, "r²SCAN+rVV10": -0.54, "optB88-vdW": -0.47, "RPBE": -0.56}], "agreement": {"margin": 0.05, "all methods but RPBE": {"on_each_member's_sign": {"agree": 1, "disagree": 0, "too_close_to_tell": 2}, "on_each_pair's_order": {"agree": 2, "disagree": 0, "too_close_to_tell": 1}}, "all methods": {"on_each_member's_sign": {"agree": 1, "disagree": 1, "too_close_to_tell": 1}, "on_each_pair's_order": {"agree": 2, "disagree": 0, "too_close_to_tell": 1}}, "r²SCAN+rVV10 against rev-vdW-DF2": {"on_each_member's_sign": {"agree": 1, "disagree": 0, "too_close_to_tell": 2}, "on_each_pair's_order": {"agree": 3, "disagree": 0}, "mean_difference": 0.0267, "mean_absolute_difference_as_percent_of_the_mean_size": 24.1, "mean_absolute_difference_in_changes_between_members_as_percent_of_their_mean_size": 16.7}, "optB88-vdW against rev-vdW-DF2": {"on_each_member's_sign": {"agree": 1, "disagree": 0, "too_close_to_tell": 2}, "on_each_pair's_order": {"agree": 2, "disagree": 0, "too_close_to_tell": 1}, "mean_difference": 0.0267, "mean_absolute_difference_as_percent_of_the_mean_size": 20.7, "mean_absolute_difference_in_changes_between_members_as_percent_of_their_mean_size": 14.8}, "RPBE against rev-vdW-DF2": {"on_each_member's_sign": {"agree": 1, "disagree": 0, "too_close_to_tell": 2}, "on_each_pair's_order": {"agree": 2, "disagree": 0, "too_close_to_tell": 1}, "mean_difference": -0.103, "mean_absolute_difference_as_percent_of_the_mean_size": 53.4, "mean_absolute_difference_in_changes_between_members_as_percent_of_their_mean_size": 24.1}}}, {"quantity": "the barrier, as the rise from the reactants to the highest of them, the top and the products, in eV", "methods_and_checks": ["Plane-wave PAW DFT. rev-vdW-DF2 made the structures and vibrations, from starts that learned potentials proposed, and r²SCAN+rVV10, optB88-vdW and RPBE are single points on those structures. optB88-vdW is close kin to rev-vdW-DF2, so their agreement shows little, and RPBE has no dispersion, so it binds large fragments too weakly. A star marks what is adsorbed. Each fragment is alone in its cell on a clean face, where a film that grows is crowded and rough. Energies are electronic, with no zero-point energy unless they say so. Against 15 barriers of small molecules on Ru, Rh, Ir and NiAl, derived from measurements (three are those of functionals that match molecular beams, one of them RPBE), the mean absolute error was 0.41 eV (46% of the mean size) in rev-vdW-DF2, 0.50 (55%) in r²SCAN+rVV10, 0.35 (39%) in optB88-vdW and 0.16 (18%) in RPBE. On average rev-vdW-DF2 put the 7 from the gas 0.56 eV (77%) too low, the 5 splittings on the surface 0.29 eV (31%) too low and the 3 recombinations 0.28 eV (22%) too high. In rev-vdW-DF2, 29 differences between them of over 0.2 eV (0.87 on average) were 58% off, and 86% had the right sign. So rev-vdW-DF2 missed our pass mark (0.2 eV and 25%, with differences under 50% off and 85% right in sign). RPBE met it. Trends between faces are barely tested. No measured case had a halogen, a precursor or a large ligand, or was on Mo or a silicide. In all 26 whole reactions that were checked against tabulated enthalpies (of metal halides, carbonyls and RuO₄), all four methods put the way from the gaseous precursor to the film too far uphill, by a mean 1.6 to 1.9 eV a molecule (47% to 57% of the mean size). Their spread doesn't show this error, and how it's shared among the steps is unknown."], "members": [{"member": "Al₃Ta(110)", "note": "Each method takes the free molecule at its own lowest spin, with 0 unpaired electrons in rev-vdW-DF2, but 2 in RPBE. On the surface they all began from rev-vdW-DF2's spin, so one that favours another may bind it too weakly, by up to several tenths of an eV.", "rev-vdW-DF2": 0.36, "r²SCAN+rVV10": 0.41, "optB88-vdW": 0.34, "RPBE": 0.27}, {"member": "TaSi₂(10-12)", "note": "The saddle's mode hardly changes the reacting Ta–Cl distance, so it's mainly another motion, such as a turn, a slide or an approach to the slab. TaCl3* moves distant atoms of the slab by up to 0.94 Å, so its energy may include a change of the face itself. Each method takes the free molecule at its own lowest spin, with 0 unpaired electrons in rev-vdW-DF2, but 2 in RPBE. On the surface they all began from rev-vdW-DF2's spin, so one that favours another may bind it too weakly, by up to several tenths of an eV.", "rev-vdW-DF2": 0.43, "r²SCAN+rVV10": 0.59, "optB88-vdW": 0.43, "RPBE": 0.34}, {"member": "ε-TaN(10-11)", "note": "Each method takes the free molecule at its own lowest spin, with 0 unpaired electrons in rev-vdW-DF2, but 2 in RPBE. On the surface they all began from rev-vdW-DF2's spin, so one that favours another may bind it too weakly, by up to several tenths of an eV.", "rev-vdW-DF2": 0.24, "r²SCAN+rVV10": 0.28, "optB88-vdW": 0.28, "RPBE": 0.29}], "agreement": {"margin": 0.05, "all methods but RPBE": {"on_each_member's_sign": {"agree": 3, "disagree": 0}, "on_each_pair's_order": {"agree": 3, "disagree": 0}}, "all methods": {"on_each_member's_sign": {"agree": 3, "disagree": 0}, "on_each_pair's_order": {"agree": 1, "disagree": 0, "too_close_to_tell": 2}}, "r²SCAN+rVV10 against rev-vdW-DF2": {"on_each_member's_sign": {"agree": 3, "disagree": 0}, "on_each_pair's_order": {"agree": 3, "disagree": 0}, "mean_difference": 0.0833, "mean_absolute_difference_as_percent_of_the_mean_size": 24.3, "mean_absolute_difference_in_changes_between_members_as_percent_of_their_mean_size": 63.2}, "optB88-vdW against rev-vdW-DF2": {"on_each_member's_sign": {"agree": 3, "disagree": 0}, "on_each_pair's_order": {"agree": 3, "disagree": 0}, "mean_difference": 0.00667, "mean_absolute_difference_as_percent_of_the_mean_size": 5.8, "mean_absolute_difference_in_changes_between_members_as_percent_of_their_mean_size": 31.6}, "RPBE against rev-vdW-DF2": {"on_each_member's_sign": {"agree": 3, "disagree": 0}, "on_each_pair's_order": {"agree": 1, "disagree": 0, "too_close_to_tell": 2}, "mean_difference": -0.0433, "mean_absolute_difference_as_percent_of_the_mean_size": 22.3, "mean_absolute_difference_in_changes_between_members_as_percent_of_their_mean_size": 73.7}}}]}